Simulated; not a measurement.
{"formula": "SrRu3O9", "space_group": "P2_1/m", "property": "surface energy and work function", "of": {"face": "(0 2 1)", "termination": "half a plane of O, with O at 0.12 Å, O at 0.30 Å, Ru2O at 0.62 Å, 3 O at 0.99 Å, O at 1.26 Å, SrO at 1.45 Å, 2 Ru at 1.64 Å, SrO at 1.83 Å, O at 2.02 Å, 3 O at 2.29 Å, Ru2O at 2.66 Å, O at 2.99 Å, O at 3.16 Å, 2 O at 3.32 Å and O at 3.47 Å beneath it as cut"}, "method": {"name": "r²SCAN on a slab", "program": "dft", "known_error": "In our r²SCAN tests on four faces of Fe and Ni, work functions were 0.25 to 1.0 eV too low, and Fe's mean surface energy matched measurement; other magnets' are untested."}, "notes": ["The slab was started in the crystal's magnetic order, and no other was tried at the face.", "The surface stress is rough: in our test on one face of a metal, it went from 0.8 to 1.9 N/m with the mesh and the thickness.", "The moments are sizes, for each element's outermost atoms, however deep those lie. Each is within a sphere whose radius is about 0.4 of its atom's shortest bond, so a change in that bond at the face changes the value by that alone.", "The cut leaves half of one plane on each side, and a face that ends in a whole plane can have very different values.", "The cut breaks 10.6 Ru–O (1.89 to 1.98 Å) and 6.3 Sr–O (2.51 to 2.54 Å) bonds per nm², for the two new faces together.", "The slab is bare and stoichiometric. A learned potential (PET-OMat) chose its cut and starting positions, from which r²SCAN relaxed it. A reconstruction may have been missed, and no other thickness was tried.", "The remaining notes are on the crystal's structure and ground state.", "A non-collinear magnetic order, of which none was calculated, may be lower.", "Without a U, r²SCAN can turn an insulating oxide or halide with moments into a metal.", "r²SCAN can give a metal moments that are too large, or that the real one lacks, and can choose the wrong order."], "caution": "Some of these results are doubtful; see the notes after them.", "structure": {"cell": {"a": 5.444, "b": 7.406, "c": 7.882, "beta": 94}, "sites": [["Sr", "2e", 0.0367, 0.25, 0.4384], ["Ru", "2a", 0, 0, 0], ["Ru", "4f", 0.4672, 0.0019, 0.6951], ["O", "2e", 0.0685, 0.25, 0.99], ["O", "2e", 0.3815, 0.25, 0.6828], ["O", "2e", 0.4478, 0.25, 0.301], ["O", "4f", 0.1646, 0.5472, 0.7913], ["O", "4f", 0.2829, 0.5361, 0.4736], ["O", "4f", 0.3012, 0.5372, 0.1244]], "relaxed_in": "r²SCAN", "starting_structure": "a calculated one from the Alexandria database", "slab": {"atoms": 104, "thickness_A": 13.4, "surface_cell": {"a": 5.44, "b": 17.42, "gamma": 86.4}}}, "values": {"surface_energy_J_per_m2": 0.71, "work_function_eV": 5.81, "tensile_surface_stress_averaged_over_directions_N_per_m": -0.2, "outer_atoms_move_out_from_slab_middle_A": {"O": -0.42}, "moment_within_spheres_of_topmost_atoms_μB": {"Ru": 0.54}, "their_moment_within_spheres_in_the_crystal_μB": {"Ru": 1.02}}, "ground_state": {"method": "r²SCAN", "program": "dft", "energy_above_hull_meV_per_atom": 53, "magnetic_order": "antiferromagnetic"}, "notes_on_the_results": {"notes": ["Relaxing moves O atoms by up to 1.6 Å, so the values are of a face that has rearranged, and may no longer end as it was cut.", "Another cut of this face gives 0.82 J/m², as the mean of its two sides.", "The remaining notes are on the crystal's structure and ground state.", "The ground state leaves out spin–orbit coupling, which is strong on Ru, and can change or remove the moments, and with them the order and any gap."]}, "run_times": {"this_property": ["The learned potential PET-OMat, first guess at the structure, which DFT may not use (52 atoms): 12 s on 4 vCPUs (Intel Xeon).", "The learned potential PET-OMat, screening and relaxations of candidate slabs, 5 runs: from 14 s (at most 96 atoms) to 22 min (at most 162 atoms, 11 faces) on 16 vCPUs (AMD EPYC), summing to 29 min.", "r²SCAN relaxation in a fixed cell, 5 runs (spin-polarised, cell with vacuum): from 5.2 min (52 atoms, 35 k-points, 9 steps) to 18 min (104 atoms, 21 k-points, 8 steps) on 16 vCPUs, summing to 55 min.", "r²SCAN single point, 6 runs (spin-polarised): from 2.9 min (52 atoms, 400 k-points) to 14 min (104 atoms, 40 k-points, cell with vacuum) on 16 vCPUs (AMD EPYC), summing to 56 min.", "r²SCAN single point, 2 runs (52 atoms, spin-polarised): 8 s (360 k-points) and 9 s (400 k-points) on one H100 GPU.", "Together these used 37 vCPU-hours and 17 s of an H100.", "These runs were for 5 cuts of its faces together."]}}